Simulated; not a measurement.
{"formula": "Li2MnGe3O8", "space_group": "R-3m", "property": "magnetic ground state among collinear orders", "method": {"name": "r²SCAN+U (U = 1.7 eV on Mn)", "program": "dft", "known_error": "On oxides and halides with a U in our tests, it told rightly whether a magnet has a net moment or is an antiferromagnet in 158 of 184, missed measured ordered moments by 0.3 μB on average, and gave an order to 10 of 11 that really have none. Its competing phases and elements may have used any of our builds. Put on one zero, their energies agreed within 0.13 meV per atom in nine of ten, but about one magnetic run in fifty ended in another state."}, "notes": ["The moments are spins alone, and a site's is that within a sphere whose radius is about 0.4 of its atom's shortest bond.", "In our tests on oxides of divalent Mn or Ni, the gap in r²SCAN with a U was mostly too narrow, by up to 1.8 eV."], "caution": "Some of these results are doubtful; see the notes after them.", "structure": {"cell": {"a": 5.737, "c": 15.287}, "sites": [["Li", "6c", 0, 0, 0.3877], ["Mn", "3a", 0, 0, 0], ["Ge", "9d", 0.5, 0, 0.5], ["O", "6c", 0, 0, 0.2361], ["O", "18h", 0.1534, 0.8466, 0.1]], "relaxed_in": "r²SCAN+U (U = 1.7 eV on Mn)", "starting_structure": "a calculated one, made by putting other elements into a structure from the Materials Project or the Crystallography Open Database and relaxing it with the learned potential PET-OMat"}, "values": {"magnetic_order": "antiferromagnetic", "kind_of_order_is_decided_in_this_method": true, "net_moment_μB_per_formula_unit": 0.0, "site_moments_μB": {"Mn": [4.22, -4.22]}, "list_of_orders": [{"order": "the ground state's order (spins opposed in none of the Mn–Mn pairs at 5.74 Å and all at 6.08 Å)", "energy_meV_per_magnetic_atom": -4.5}, {"order": "spins opposed in 2/3 of the Mn–Mn pairs at 5.74 Å and 2/3 at 6.08 Å", "energy_meV_per_magnetic_atom": -3.3}, {"order": "spins opposed in 2/3 of the Mn–Mn pairs at 5.74 Å and 1/3 at 6.08 Å", "energy_meV_per_magnetic_atom": -1.8}, {"order": "parallel spins", "energy_meV_per_magnetic_atom": 0}]}, "ground_state": {"method": "r²SCAN+U", "program": "dft", "energy_above_hull_meV_per_atom": 38}, "notes_on_the_results": {"notes": ["By their coarse meshes of k-points, the list's energies can be several meV off.", "The crystal lies 38 meV per atom above another structure of this formula, one built by analogy with a form of Li₂CoGe₃O₈, in space group P2_13.", "Spins are parallel out to 5.74 Å, and opposed in all of the Mn–Mn pairs at 6.08 Å and in all at 8.36 Å. The spins form alternating (001) layers, 5.1 Å apart.", "This is the lowest state found from four collinear starts. The list's distances and energies, per Mn, are from rougher runs with fewer k-points, on the structure relaxed from parallel spins. With the full k-points, and relaxed only where that promised a gain, this state lies 4.5 meV per Mn below parallel spins. Relaxing this order promised next to no gain, so its structure is the one to which the parallel start relaxed."]}}